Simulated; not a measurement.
{"material": "amorphous Al₀.₅B₀.₅O₀.₃₃N₀.₇₈ on 4H-SiC", "family": "amorphous insulators on GaN and silicon carbide", "design": {"channel": "4H-SiC", "host": "B", "guest": "Al", "share": 0.5, "nitrogen": 0.7}, "what": "one cell of amorphous Al₀.₅B₀.₅O₀.₃₃N₀.₇₈", "formula": "Al33B33N52O21", "method": "Quenched from the melt with the learned potential PET-MAD, which also gave the vibrations, and relaxed with its cell in r²SCAN (our DFT code). The gap with vibrations is from one snapshot, so its difference from the gap at rest is noisy. A gap is at Γ. It passes over one filled level for every 20 anions, and up to as many empty ones that are spread over fewer than ten atoms. The optical permittivity is from r²SCAN in VASP.", "check_against_measurements": {"summary": "Barriers for holes were compared with 18 photoemission values from three groups, mostly of simple oxides on GaN. A change of insulator within one group's values was 0.63 eV off, against 1.03 eV for predicting no change, but among the metal oxides alone it was hardly better than predicting no change. Barriers for electrons failed the same check (1.6 eV off, no better than no change), and oxynitrides, the interface's own dipole and the other properties are unchecked.", "properties": {"barrier for holes": {"bar": "missed, with an error in a change of 0.63 eV, where 0.5 was allowed and predicting no change gives 1.03", "least_change_taken_as_resolved": "0.65 eV"}}, "failed": {"barrier for electrons": "an error in a change of 1.63 eV, against a bar of 0.50 and 1.60 for predicting no change"}}, "known_limit": "Against 12 measured cases on GaN and SiC, ten of this method's conduction edges were within about 0.8 eV, as often high as low. MgO's was about 3 eV too low, and that of an oxide of Al and Ti 1.5 eV too high. So a change in the barrier for electrons between insulators was no better than predicting none.", "caveats": ["By our own rule, a cell is partly crystallised if its cations' strongest Bragg peak is over half a perfect crystal's. Glassy ones have 0.15 to 0.4 of it, and some lie between.", "The hybrid's gaps of these glasses can miss those of real films by about 2 eV either way. Silica's is 9.9 eV against a measured 8.9 (Afanas'ev and Stesmans, 2000), and MgO's barriers on GaN are 2.3 eV for holes and 0.1 for electrons, against a measured 1.2 and 2.8 (Supardan and colleagues, 2019)."], "quench_ps": 14.7, "partly_crystallised": false, "density_g_cm3": 2.552, "optical_permittivity_zz": 3.462, "gap_ev": {"r2scan": 3.468, "hse06": 4.345, "dielectric_dependent_pbe0": 5.41, "dielectric_dependent_pbe0_with_vibrations": 5.169}, "cations": {"Al": {"anions_around": 4.242, "median_bond_angstrom": 1.879}, "B": {"anions_around": 2.939, "median_bond_angstrom": 1.446}}, "largest_force_left_ev_angstrom": 0.029, "structure_from_learned_potential": {"lattice_angstrom": [[11.474, 0.0, 0.0], [0.0, 11.474, 0.0], [0.0, 0.0, 11.474]], "sites_fractional": [["O", 0.5978, 0.788, 0.3679], ["Al", 0.4703, 0.2098, 0.7822], ["O", 0.5799, 0.0908, 0.5717], ["O", 0.6636, 0.6032, 0.9218], ["N", 0.5066, 0.2232, 0.3794], ["Al", 0.4103, 0.6044, 0.5622], ["B", 0.5669, 0.5764, 0.7057], ["Al", 0.7995, 0.6921, 0.902], ["Al", 0.4373, 0.2539, 0.2285], ["N", 0.911, 0.6472, 0.0185], ["B", 0.5381, 0.0002, 0.6467], ["B", 0.7573, 0.6595, 0.6721], ["N", 0.6196, 0.9743, 0.0443], ["Al", 0.9466, 0.5487, 0.7614], ["O", 0.1329, 0.7986, 0.7068], ["N", 0.5044, 0.678, 0.6737], ["N", 0.9632, 0.1377, 0.139], ["N", 0.7683, 0.9714, 0.4425], ["Al", 0.8885, 0.7415, 0.1572], ["N", 0.1198, 0.59, 0.0759], ["B", 0.8951, 0.1501, 0.0334], ["Al", 0.229, 0.433, 0.3178], ["Al", 0.8908, 0.4768, 0.0303], ["B", 0.7975, 0.0123, 0.3255], ["O", 0.2179, 0.4014, 0.4802], ["N", 0.5197, 0.473, 0.763], ["B", 0.2874, 0.9175, 0.4823], ["O", 0.3868, 0.3994, 0.296], ["N", 0.7242, 0.1005, 0.2813], ["Al", 0.1837, 0.6543, 0.7239], ["B", 0.3666, 0.4137, 0.0264], ["B", 0.2698, 0.278, 0.0463], ["N", 0.7453, 0.8437, 0.9219], ["N", 0.5631, 0.1902, 0.9231], ["N", 0.1509, 0.3035, 0.2679], ["Al", 0.2404, 0.6709, 0.4217], ["N", 0.9087, 0.2793, 0.7558], ["N", 0.0485, 0.0291, 0.4873], ["B", 0.9953, 0.1149, 0.5707], ["N", 0.5503, 0.2799, 0.6674], ["O", 0.7638, 0.8316, 0.1311], ["B", 0.8069, 0.923, 0.8499], ["N", 0.4439, 0.4889, 0.9657], ["Al", 0.0654, 0.2651, 0.1403], ["B", 0.9155, 0.4997, 0.5359], ["N", 0.2789, 0.1995, 0.6804], ["B", 0.2281, 0.4697, 0.579], ["O", 0.0831, 0.5844, 0.8077], ["N", 0.4018, 0.2914, 0.0614], ["Al", 0.2466, 0.0506, 0.1491], ["Al", 0.38, 0.116, 0.3958], ["N", 0.2173, 0.1598, 0.4292], ["O", 0.923, 0.759, 0.4019], ["N", 0.4774, 0.0386, 0.7576], ["N", 0.6898, 0.5457, 0.6753], ["N", 0.1784, 0.5873, 0.2972], ["B", 0.9867, 0.0513, 0.2282], ["O", 0.5868, 0.6081, 0.161], ["Al", 0.0784, 0.87, 0.8377], ["N", 0.8482, 0.6763, 0.7497], ["B", 0.8739, 0.6575, 0.3783], ["N", 0.3185, 0.1515, 0.2488], ["Al", 0.6902, 0.4735, 0.8296], ["N", 0.2429, 0.4025, 0.0461], ["Al", 0.2895, 0.0435, 0.725], ["B", 0.4988, 0.2137, 0.0293], ["B", 0.9662, 0.3162, 0.6524], ["B", 0.5165, 0.027, 0.0971], ["N", 0.0267, 0.2366, 0.5762], ["O", 0.7768, 0.4474, 0.1258], ["Al", 0.4476, 0.8272, 0.3702], ["N", 0.7744, 0.1793, 0.0181], ["N", 0.6983, 0.7237, 0.5745], ["O", 0.2232, 0.4037, 0.6806], ["Al", 0.1163, 0.1136, 0.9218], ["Al", 0.526, 0.6506, 0.3029], ["O", 0.8265, 0.6409, 0.2652], ["N", 0.4331, 0.7384, 0.9878], ["Al", 0.1125, 0.8845, 0.576], ["B", 0.2904, 0.3122, 0.7331], ["N", 0.9161, 0.0626, 0.6507], ["B", 0.1217, 0.8156, 0.0892], ["N", 0.0259, 0.393, 0.0554], ["B", 0.5128, 0.3969, 0.6531], ["O", 0.2588, 0.9545, 0.5957], ["B", 0.0382, 0.6665, 0.0053], ["B", 0.1243, 0.0758, 0.3989], ["Al", 0.538, 0.6118, 0.0145], ["Al", 0.1369, 0.8726, 0.2832], ["Al", 0.503, 0.3921, 0.4071], ["N", 0.5342, 0.1499, 0.133], ["O", 0.745, 0.0324, 0.8232], ["N", 0.1127, 0.0378, 0.2741], ["N", 0.4694, 0.453, 0.552], ["B", 0.9248, 0.9435, 0.6785], ["N", 0.4035, 0.6763, 0.4206], ["O", 0.3033, 0.6733, 0.8175], ["N", 0.9105, 0.9728, 0.2845], ["N", 0.219, 0.8861, 0.1334], ["N", 0.195, 0.1769, 0.044], ["N", 0.0854, 0.7841, 0.9756], ["Al", 0.6518, 0.1391, 0.4142], ["Al", 0.8759, 0.1266, 0.7871], ["O", 0.9606, 0.1268, 0.9278], ["Al", 0.5963, 0.0281, 0.8808], ["B", 0.1282, 0.4624, 0.0532], ["B", 0.6929, 0.2327, 0.9352], ["Al", 0.7102, 0.5312, 0.2273], ["B", 0.5816, 0.7658, 0.6288], ["N", 0.8526, 0.5606, 0.4597], ["N", 0.059, 0.7583, 0.1945], ["B", 0.6142, 0.2125, 0.5915], ["N", 0.8585, 0.4676, 0.8679], ["B", 0.3657, 0.705, 0.9003], ["N", 0.9611, 0.4458, 0.6267], ["N", 0.6171, 0.5165, 0.3653], ["O", 0.4333, 0.7754, 0.2259], ["N", 0.3841, 0.9596, 0.42], ["O", 0.4069, 0.984, 0.092], ["O", 0.7001, 0.2433, 0.5176], ["N", 0.2406, 0.5952, 0.5789], ["N", 0.5688, 0.8872, 0.6076], ["B", 0.2215, 0.2113, 0.3075], ["N", 0.9208, 0.9129, 0.8017], ["Al", 0.6755, 0.8563, 0.4834], ["Al", 0.6912, 0.564, 0.504], ["Al", 0.3704, 0.8312, 0.1026], ["N", 0.1945, 0.8322, 0.4366], ["Al", 0.9189, 0.9143, 0.4416], ["N", 0.722, 0.3166, 0.8558], ["B", 0.708, 0.878, 0.0384], ["B", 0.1244, 0.6356, 0.1942], ["N", 0.3699, 0.3331, 0.8247], ["O", 0.9559, 0.8633, 0.5928], ["N", 0.1728, 0.0045, 0.8292], ["Al", 0.1833, 0.2556, 0.555], ["B", 0.4381, 0.4376, 0.852], ["Al", 0.6923, 0.1147, 0.1349], ["B", 0.8409, 0.3507, 0.8299]]}, "structure_after_r2scan": {"lattice_angstrom": [[11.361, 0.152, -0.138], [0.152, 11.437, -0.065], [-0.138, -0.065, 11.582]], "sites_fractional": [["O", 0.5945, 0.7843, 0.366], ["Al", 0.4663, 0.2106, 0.7805], ["O", 0.5765, 0.0879, 0.5738], ["O", 0.6631, 0.6053, 0.9221], ["N", 0.5091, 0.2206, 0.3813], ["Al", 0.4102, 0.6032, 0.5619], ["B", 0.5684, 0.5756, 0.703], ["Al", 0.7974, 0.694, 0.9018], ["Al", 0.4372, 0.2526, 0.2305], ["N", 0.9094, 0.6481, 0.0192], ["B", 0.537, 0.9989, 0.6472], ["B", 0.7578, 0.6571, 0.6718], ["N", 0.6204, 0.9768, 0.042], ["Al", 0.947, 0.5478, 0.7648], ["O", 0.1344, 0.7993, 0.7053], ["N", 0.505, 0.679, 0.6715], ["N", 0.9658, 0.1367, 0.1386], ["N", 0.7618, 0.9712, 0.4344], ["Al", 0.8877, 0.7392, 0.16], ["N", 0.1197, 0.5921, 0.0762], ["B", 0.8954, 0.1479, 0.0334], ["Al", 0.2275, 0.4324, 0.3163], ["Al", 0.8876, 0.4789, 0.0305], ["B", 0.7973, 0.0142, 0.3208], ["O", 0.2173, 0.4024, 0.4752], ["N", 0.522, 0.475, 0.7636], ["B", 0.2873, 0.9178, 0.4839], ["O", 0.387, 0.3992, 0.2958], ["N", 0.7287, 0.1099, 0.2805], ["Al", 0.1842, 0.6537, 0.7227], ["B", 0.3651, 0.416, 0.0228], ["B", 0.2705, 0.2802, 0.0484], ["N", 0.7508, 0.8493, 0.9212], ["N", 0.5618, 0.1936, 0.9232], ["N", 0.1486, 0.3034, 0.2691], ["Al", 0.2381, 0.6707, 0.421], ["N", 0.9161, 0.2778, 0.76], ["N", 0.0479, 0.03, 0.4867], ["B", 0.9933, 0.1157, 0.5701], ["N", 0.5488, 0.2772, 0.6692], ["O", 0.7622, 0.8303, 0.13], ["B", 0.809, 0.9258, 0.8468], ["N", 0.4428, 0.4908, 0.9653], ["Al", 0.066, 0.2661, 0.1389], ["B", 0.9187, 0.4984, 0.5376], ["N", 0.2803, 0.1972, 0.6852], ["B", 0.2265, 0.4698, 0.5738], ["O", 0.0863, 0.5845, 0.8053], ["N", 0.4025, 0.2942, 0.0606], ["Al", 0.2475, 0.0532, 0.1527], ["Al", 0.3831, 0.1158, 0.3987], ["N", 0.2174, 0.1613, 0.4322], ["O", 0.9226, 0.7586, 0.3987], ["N", 0.4778, 0.037, 0.7587], ["N", 0.6923, 0.5429, 0.6747], ["N", 0.1754, 0.5874, 0.2971], ["B", 0.9875, 0.0531, 0.2295], ["O", 0.5841, 0.6047, 0.1634], ["Al", 0.0796, 0.8692, 0.8366], ["N", 0.8467, 0.6783, 0.7517], ["B", 0.8758, 0.6555, 0.3776], ["N", 0.3192, 0.1527, 0.2531], ["Al", 0.6912, 0.4733, 0.829], ["N", 0.2418, 0.4052, 0.0456], ["Al", 0.2923, 0.0406, 0.7283], ["B", 0.4998, 0.215, 0.0294], ["B", 0.9667, 0.3153, 0.6564], ["B", 0.5179, 0.0277, 0.0988], ["N", 0.0256, 0.2367, 0.5772], ["O", 0.7741, 0.4466, 0.1221], ["Al", 0.4423, 0.8227, 0.3699], ["N", 0.7738, 0.1782, 0.0196], ["N", 0.6981, 0.7203, 0.572], ["O", 0.2158, 0.398, 0.6705], ["Al", 0.1179, 0.1126, 0.923], ["Al", 0.5217, 0.6444, 0.3032], ["O", 0.8281, 0.6361, 0.2649], ["N", 0.4344, 0.7428, 0.9878], ["Al", 0.1136, 0.8853, 0.5759], ["B", 0.2884, 0.3131, 0.7329], ["N", 0.9134, 0.065, 0.6479], ["B", 0.119, 0.8193, 0.0876], ["N", 0.0247, 0.3955, 0.0573], ["B", 0.5142, 0.3956, 0.6541], ["O", 0.2607, 0.9535, 0.5974], ["B", 0.0358, 0.6692, 0.0063], ["B", 0.1243, 0.0779, 0.4022], ["Al", 0.5389, 0.6114, 0.0158], ["Al", 0.1364, 0.8764, 0.2823], ["Al", 0.5054, 0.3893, 0.408], ["N", 0.5339, 0.1512, 0.1329], ["O", 0.7446, 0.0356, 0.8204], ["N", 0.1145, 0.0423, 0.2776], ["N", 0.4721, 0.4512, 0.5519], ["B", 0.9232, 0.9456, 0.6741], ["N", 0.4025, 0.6727, 0.4214], ["O", 0.3073, 0.6729, 0.815], ["N", 0.9126, 0.9735, 0.2836], ["N", 0.2151, 0.8912, 0.1313], ["N", 0.1965, 0.1793, 0.0445], ["N", 0.0827, 0.7856, 0.9749], ["Al", 0.6575, 0.1341, 0.4167], ["Al", 0.8761, 0.1266, 0.7861], ["O", 0.9602, 0.1238, 0.9293], ["Al", 0.5981, 0.0304, 0.8809], ["B", 0.1262, 0.4643, 0.054], ["B", 0.6933, 0.2323, 0.9342], ["Al", 0.7109, 0.5271, 0.2287], ["B", 0.5807, 0.7645, 0.6258], ["N", 0.857, 0.5611, 0.4602], ["N", 0.0594, 0.7623, 0.1922], ["B", 0.6131, 0.2075, 0.5945], ["N", 0.8604, 0.4673, 0.8686], ["B", 0.3675, 0.7082, 0.8991], ["N", 0.9587, 0.4446, 0.6316], ["N", 0.6193, 0.511, 0.3658], ["O", 0.4218, 0.767, 0.228], ["N", 0.3816, 0.9583, 0.4208], ["O", 0.4093, 0.9827, 0.1026], ["O", 0.7019, 0.2355, 0.5256], ["N", 0.2394, 0.5948, 0.5781], ["N", 0.5679, 0.886, 0.6052], ["B", 0.2196, 0.2102, 0.311], ["N", 0.9213, 0.9138, 0.7958], ["Al", 0.6739, 0.8538, 0.481], ["Al", 0.6931, 0.561, 0.5043], ["Al", 0.3688, 0.8313, 0.1039], ["N", 0.1939, 0.8334, 0.4363], ["Al", 0.9183, 0.9147, 0.4389], ["N", 0.7265, 0.3143, 0.8571], ["B", 0.7103, 0.8802, 0.0359], ["B", 0.1245, 0.6376, 0.1933], ["N", 0.3688, 0.3403, 0.8223], ["O", 0.9553, 0.8646, 0.5884], ["N", 0.1764, 0.0022, 0.8311], ["Al", 0.1826, 0.2582, 0.5578], ["B", 0.4383, 0.4425, 0.8506], ["Al", 0.6947, 0.1156, 0.1347], ["B", 0.8455, 0.3489, 0.8327]]}, "run_times": ["r²SCAN and HSE06 on the channel's crystal in our DFT code (8 atoms): 8 s on 16 vCPUs (Intel Xeon).", "melt, quench and vibrations of the glass with PET-MAD, 6 runs (139 atoms): 1,760 to 4,435 s each on 4 vCPUs (AMD EPYC, Intel Xeon).", "r²SCAN relaxation of the glass in our DFT code, 6 runs (139 atoms): 171 to 433 s each on 16 vCPUs (AMD EPYC, Intel Xeon).", "levels of the glass in our DFT code, once with HSE06 and twice with dielectric-dependent PBE0, 6 runs (139 atoms): 123 to 656 s each on 16 vCPUs (AMD EPYC, Intel Xeon).", "melt and quench of the insulator on the channel with PET-MAD, 10 runs (312 atoms): 1,480 to 2,360 s each on 16 vCPUs (AMD EPYC).", "r²SCAN relaxation of the stack in our DFT code, 10 runs (408 atoms): 202 to 533 s each on 16 vCPUs (AMD EPYC, Intel Xeon)."]}